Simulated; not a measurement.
{"formula": "Y5Pb3", "space_group": "P6_3/mcm", "property": "relaxed structure and ground state", "method": {"name": "PBEsol", "program": "VASP 6.6.1", "in_general": "The crystal is relaxed with density functional theory in VASP, a plane-wave PAW code, using PBEsol, a GGA functional, with spin. DFT starts from a learned potential's guess (PET-MAD or PET-OMat) where that lies near the starting structure, and from the starting structure too where the guess goes far. A few collinear magnetic orders are tried wherever a moment survives, and the relaxation keeps the starting symmetry unless such an order lowers it. All this is at 0 K, for perfectly ordered crystals, without zero-point energy, spin–orbit coupling, a Hubbard U or long-range dispersion forces. VASP gives the energies, forces and stresses, and our own optimiser moves the atoms and the cell, with the stress corrected for the finite cutoff."}, "structure": {"cell": {"a": 8.952, "c": 6.549}, "sites": [["Y", "4d", "1/3", "2/3", 0], ["Y", "6g", 0.2371, 0, 0.25], ["Pb", "6g", 0.605, 0, 0.25]], "relaxed_in": "PBEsol", "starting_structure": "a calculated one from the Materials Project", "before_relaxation": {"space_group": "P6_3/mcm", "cell": {"a": 9.034, "c": 6.658}, "sites": [["Y", "4d", "1/3", "2/3", 0], ["Y", "6g", 0.2389, 0, 0.25], ["Pb", "6g", 0.6065, 0, 0.25]]}}, "values": {"volume_Å3_per_atom": 28.41, "density_g_per_cm3": 7.79, "formation_energy_eV_per_atom": -0.651, "band_gap_eV": 0.0, "magnetic_order": "none"}, "notes_on_the_results": {"notes": ["Relaxed Y₅Pb₃: space group P6_3/mcm, 16 atoms in the primitive cell, 28.41 Å³ per atom, 7.79 g/cm³", "Neighbours: Y1 has 6 Pb at 3.20 Å and 8 Y (2 at 3.27 and 6 at 3.86 Å). Y2 has 5 Pb (2 at 3.08, 1 at 3.29 and 2 at 3.57 Å) and 10 Y (2 at 3.68, 4 at 3.86 and 4 at 3.90 Å). Pb has 9 Y at 3.08 to 3.57 Å and 2 Pb at 3.78 Å.", "Formation energy: −0.651 eV per atom, from hcp Y (space group P6_3/mmc) and fcc Pb (space group Fm-3m).", "Magnetism: no moments. No lower state came from starting with parallel spins.", "Band gap (PBEsol): none, so it is a metal. The density of states at the Fermi level, averaged over about 0.1 eV, is 0.57 per eV per atom."]}, "run_times": {"this_calculation": ["VASP, PBEsol single point, 4 runs (16 atoms): from 1.7 min (80 k-points, light settings) to 2.8 min (150 k-points) on 32 vCPUs (AMD EPYC), summing to 8.6 min.", "The learned potential PET-OMat, finite-difference Hessian to precondition DFT's relaxation (16 atoms): 9 s on 4 vCPUs (AMD EPYC).", "VASP, PBEsol relaxation (16 atoms, 80 k-points, 4 steps): 4.7 min on 32 vCPUs (AMD EPYC).", "VASP, PBEsol single point with band energies (16 atoms, 150 k-points, bands at 35 k-points): 5.0 min on 32 vCPUs (AMD EPYC).", "Together these used 9.8 vCPU-hours."]}}